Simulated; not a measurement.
{"formula": "ScPdAs", "space_group": "P6_3mc", "property": "Bader charges", "method": {"name": "r²SCAN, with Bader's analysis of the density", "program": "our DFT code", "known_error": "In our tests on over 100 crystals, our DFT code's and VASP's mean charges of an element differed by 0.01 e in the median, and by about 0.3 e at most, in perchlorates, where our DFT code's match a calculation with all the electrons."}, "notes": ["A Bader charge is not an oxidation state: in a salt it's usually smaller, and in an alloy it also counts how the atoms share the space.", "Our own script averages the atoms' charges, and gives any maximum of the density on a bond between two like atoms of a non-metal or metalloid to those atoms.", "Electrons between the atoms, as in an electride, count as an atom's unless the density has a maximum there."], "caution": "The crystal's structure or ground state is in some doubt; see the notes after the results.", "values": {"mean_charges_e": {"Sc": 1.64, "Pd": -0.74, "As": -0.89}, "mean_basin_volumes_Å3": {"Sc": 11.1, "Pd": 20.2, "As": 21.8}}, "structure": {"cell": {"a": 4.222, "c": 6.891}, "sites": [["Sc", "2a", 0, 0, 0], ["Pd", "2b", "1/3", "2/3", 0.1886], ["As", "2b", "1/3", "2/3", 0.8007]], "relaxed_in": "r²SCAN", "starting_structure": "a calculated one, made by putting other elements into a structure from the Materials Project or the Crystallography Open Database and relaxing it with the learned potential PET-OMat"}, "ground_state": {"method": "r²SCAN", "program": "our DFT code", "energy_above_hull_meV_per_atom": 77, "magnetic_order": "none"}, "notes_on_the_results": {"notes": ["The remaining notes are on the crystal's structure and ground state.", "The crystal lies 77 meV per atom above another structure of this formula, one from OQMD in space group Pnma.", "The ground state's bands, in r²SCAN, touch or overlap only slightly, and that functional can close a real gap."]}, "run_times": {"this_property": ["Our DFT code, r²SCAN single point with Bader charges (6 atoms, 1,008 k-points): 41 s on 4 vCPUs (Intel Xeon)."]}}